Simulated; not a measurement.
{"formula": "LiBa2PuO6", "space_group": "Fm-3m", "property": "band gap", "method": {"name": "HSE06, without phonons or spin–orbit coupling", "program": "dft", "known_error": "We have no test on such magnets, and in our tests on four magnetic dioxides of actinides HSE06 missed the measured gap by 0.3 eV on average."}, "notes": ["Whether the gap is direct is judged in the zone of the magnetic cell, which is twice as large as the crystal's primitive cell and folds its bands.", "Spin–orbit coupling, which is left out, splits a partly filled f shell, and may change this gap markedly.", "The remaining notes are on the crystal's structure and ground state.", "A partly filled 5f shell has several states in r²SCAN, and a calculation can end in one that is up to 0.1 eV per atom above the lowest, with another gap and another ranking of the magnetic orders.", "r²SCAN puts the filled 5f levels of plutonium too high and the empty ones too low, so the real gap may be much wider than r²SCAN's, as it was by 1.5 to 2 eV in our tests of three dioxides.", "r²SCAN can choose the wrong magnetic order, or give one to a crystal that really has none."], "caution": "The crystal's structure or ground state is in some doubt; see the notes after the results.", "values": {"band_gap_eV": 3.3, "gap_type": "direct", "least_direct_gap_eV": 3.3, "band_gap_with_spin_orbit_eV": null}, "structure": {"cell": {"a": 8.342}, "sites": [["Li", "4a", 0, 0, 0], ["Ba", "8c", 0.25, 0.25, 0.25], ["Pu", "4b", 0.5, 0.5, 0.5], ["O", "24e", 0.2606, 0, 0]], "relaxed_in": "r²SCAN", "starting_structure": "a calculated one from the Alexandria database"}, "ground_state": {"method": "r²SCAN", "program": "dft", "energy_above_hull_meV_per_atom": 0, "band_gap_eV": 2.08, "band_gap_with_spin_orbit_eV": 1.44, "magnetic_order": "antiferromagnetic"}, "notes_on_the_results": {"notes": ["HSE06 with spin–orbit coupling isn't set up here for magnets. The change that the coupling makes in r²SCAN would leave a gap of 2.66 eV, but what it does to this partly filled shell there needn't hold in HSE06.", "The remaining notes are on the crystal's structure and ground state.", "The crystal's relaxation began in space group C2/m with 10 atoms in the primitive cell, and ended within 0.03 Å of the higher symmetry of space group Fm-3m.", "The ground state's moments on plutonium are the spins alone, without the orbital moments that spin–orbit coupling brings. The real moments on plutonium, and their order, may be quite different, or they may vanish."]}, "run_times": {"this_property": ["HSE06 single point with band energies, 2 runs (20 atoms, 24 k-points, bands at 7 k-points, spin-polarised): 4.7 to 5.6 min each on 16 vCPUs (AMD EPYC).", "PBEsol+U single point, 2 runs (20 atoms, 8 k-points, spin-polarised): 13 to 18 s each on 4 vCPUs (AMD EPYC).", "PBEsol+U search for the lowest filling of the orbitals (20 atoms, 8 k-points, spin-polarised, light settings): 11 s on 4 vCPUs (AMD EPYC).", "Together these used 2.8 vCPU-hours."]}}